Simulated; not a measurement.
{"formula": "ScAu", "space_group": "Pm-3m", "property": "phonon-limited electrical resistivity", "method": {"name": "An attempt at harmonic phonons and their coupling to the electrons by linear response in PBEsol, with spin–orbit coupling", "program": "dft", "known_error": "In our tests on 16 heavy metals it gave 0.6 to 1.3 times the measured resistivities, and typically 0.85 times."}, "notes": ["The second relaxation has no spin–orbit coupling.", "It's in PBEsol since we don't run r²SCAN's linear response with spin–orbit coupling."], "structure": {"cell": {"a": 3.384}, "sites": [["Sc", "1a", 0, 0, 0], ["Au", "1b", 0.5, 0.5, 0.5]], "relaxed_in": "r²SCAN", "starting_structure": "a measured one from the Crystallography Open Database"}, "values": {"resistivity_300K_microohm_cm": null}, "ground_state": {"method": "r²SCAN", "program": "dft", "energy_above_hull_meV_per_atom": 0, "magnetic_order": "none"}, "notes_on_the_results": {"notes": ["No value is given. In PBEsol it has an imaginary harmonic phonon, of 3.5i meV at q = (0.4, 0.4, 0) in the reciprocal axes of the cell that is given. The crystal may distort, or be held by its atoms' own motion, or the functional may be wrong. A mode this small can also come from too few k-points. In that phonon, Au has 82% of the atoms' mean square displacement and Sc 18%. Of the mean square motion between Au and its nearest neighbours (Sc), 8% is along the bonds and the rest across them. There were 2 runs, in which the phonons' mesh, the k-points and the Fermi surface's mesh stood for supercells of the following widths. At 14, 43 and 123 Å, a calculated phonon was imaginary, at 1.9i meV. At 17, 50 and 134 Å, a calculated phonon was imaginary, at 3.5i meV. For the linear response, the crystal was first relaxed again in PBEsol, where its volume is 2.5% smaller."]}, "run_times": {"this_property": ["PBEsol single point (2 atoms, 256 k-points): 3 s on 4 vCPUs (AMD EPYC).", "PBEsol relaxation, 2 runs (2 atoms, 4 steps): 6 s (2,916 k-points) and 7 s (5,488 k-points) on 4 vCPUs (AMD EPYC).", "PBEsol+SOC DFPT electron–phonon coupling with its ground state, Boltzmann resistivity and Eliashberg equations, completed despite an imaginary phonon (2 atoms, 1,458 k-points, 54-point q-mesh, 35,152-point fine k- and q-mesh): 7.8 min on 60 vCPUs (Intel Xeon).", "PBEsol+SOC DFPT electron–phonon coupling with its ground state, Boltzmann resistivity and Eliashberg equations, stopped early after an imaginary phonon (2 atoms, 15×15×15 k-mesh, 5×5×5 q-mesh): 85 s on 60 vCPUs (Intel Xeon).", "Together these used 9.2 vCPU-hours."]}}